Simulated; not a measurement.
{"property": "binding of a point defect to a dislocation", "host": "ZnSe", "host_structure": "zinc-blende", "dislocation": "perfect screw dislocation", "burgers_vector": "1/2⟨110⟩, 4.01 Å long", "line": "⟨110⟩", "form": "another bonding, which relaxed from the start 'glide set, reconstructed with a double period'", "defect": "Mg in place of Zn", "series": ["Substitutes for Zn, and its vacancy, at the perfect screw dislocation (glide set) in ZnSe, by defect", "Mg in place of Zn at the dislocations of ZnSe, by dislocation"], "definition": "The defect's energy in the perfect crystal less that at its best place found at the core, each over the same cell without it, so that a positive value means attraction. The defect is defined by the atoms added and removed, and may take any shape. The main value has the Fermi level at the middle of each method's own gap, and on each side the charge that HSE06 makes stable there, among those found. The cores' own bands keep their filling.", "cell": "A periodic cell of 576 atoms, 16.0 Å long along the line, has two straight dislocations of opposite sign. Each lies 20 Å from the nearest other, and the cell was strained to cancel its mean stress, except along the line. They were begun undissociated, and the cell is too small for widely split partials. One dislocation takes the defect.", "method": "Plane-wave PAW DFT in our DFT code, at 0 K, with no vibrations or spin–orbit coupling. Every run has a cutoff of 330 eV (the middle of its fade, and below the program's default for many elements), with our DFT code's larger frozen core for Se, and Gaussian smearing of 0.01 eV. r²SCAN relaxed the structures, at its own lattice. The values in HSE06 and a dielectric-dependent r²SCAN hybrid (15.6% exact exchange, which is 1/ε∞ in r²SCAN) are single points on those. Each supercell's energy follows our DFT code's search for lower electronic states, magnetic ones included. The reference is a perfect supercell of 576 atoms with the same length along the line. Forces are under 0.02 eV/Å, at the k-point (¼, ¼, ¼). Charged cells have Kumagai and Oba's correction, with r²SCAN's static permittivity (a mean of 9.5), and the two cells are aligned by the potential at the atoms farthest from the cores. A charge counts only where our own test finds its carriers bound to the defect, and not spread through the cell or along a core. A carrier that only a hybrid's own relaxation would trap is missed.", "search": "At the core the learned potential PET-MAD made 56 relaxations, from unlike sites and from random leaps. At each charge of the main search another learned potential relaxed 35 starts. DFT relaxed 17 structures: the lowest of those and some sites picked for their strain or bonding, and at other charges its own lowest and some with a bond opened. The perfect crystal was searched likewise, with 4 in DFT.", "known_errors": "This kind of calculation missed its small check against measurements. In Si, r²SCAN binds neutral O 44% and neutral B 90% more strongly than measured, and neutral Au 53% more weakly, though measurements average over sites. A weaker check of sites, mostly against images of nitride alloys, passed with 9 of 10: in eight cases in GaN, AlN and diamond (four from one experiment) r²SCAN puts the solute on the observed side of the core, as its size alone would, and in GaN it picks the dislocation that gathers more Al, but not the one that gathers more Mg. Binding energies in other hosts, and the charge levels, are unchecked. In 15 repeats, a cell with 1.8 times the atoms changed r²SCAN's binding by 0.025 eV (3%) on average, and by up to 0.08 eV (20%) for a charged dopant in GaAs. In 5, a longer line changed it by 0.016 eV (1%) on average. In 29 random cases, two searches from different seeds, one twice as wide and neither with exchanges of atoms, gave main values within 0.05 eV in 25. For a vacancy and an interstitial in SiC they differed by 0.6 and 0.7 eV (19 and 66%). In 6 cases the energy at some charge differed by over 0.1 eV, so the other charges and the levels are less sure. On 67 bindings in 14 semiconductors, r²SCAN in VASP differed by 0.024 eV (2%) on average, and at most by 0.18 eV (43%), for Cu in InP. That leaves out five in which VASP ended in another spin state, and those in which it gave no value. In 58 tests of r²SCAN, PBEsol and RPBE on small cells, these settings gave forces within 0.5% of those at 600 eV with the default cores.", "doubts": ["Some of these results are doubtful; see the notes after them."], "charge": {"at_the_core": 0, "in_the_perfect_crystal": 0}, "binding_energy_eV": {"r²SCAN": 0.27, "dielectric-dependent r²SCAN hybrid": 0.26}, "by_charge": {"+2": {"r²SCAN at the core": "4 Se at 2.53–2.75 Å, 0.0 μB, but not stable while the clean core is neutral, so the core itself may hold these carriers", "r²SCAN in the perfect crystal": "leaves holes in a band"}, "+1": {"r²SCAN at the core": "4 Se at 2.56–2.67 Å, 1.0 μB, but not stable while the clean core is neutral, so the core itself may hold these carriers", "r²SCAN in the perfect crystal": "not calculated"}, "0": {"r²SCAN at the core": "4 Se at 2.60–2.64 Å, 0.0 μB", "r²SCAN in the perfect crystal": "4 Se at 2.54 Å, 0.0 μB", "binding_eV": {"r²SCAN": 0.27}}, "−2": {"r²SCAN at the core": "leaves electrons in a band", "r²SCAN in the perfect crystal": "leaves electrons in a band"}}, "charge_levels": {"about": "Transitions between the charges that count, in eV above the perfect crystal's valence edge, so with no shallow, hydrogen-like ones. HSE06 has only the charges that r²SCAN makes stable, or nearly so, in or near its gap, at the core or in the crystal. The core's are given only within the window in which the clean core stays neutral, as judged by the clean array's bands and by opening or forming a bond to trap two carriers, with like trials of one. Here it's narrowed by a deeper trap, which separate runs found by relaxing a guest's charged form without the guest.", "r²SCAN": {"crystal's_gap": 1.88, "in_the_perfect_crystal": "none found", "window": [0.12, 1.77], "at_the_core": "none found", "binding_eV_with_the_Fermi_level_at_the_window's_ends": [0.27, 0.27]}, "HSE06": {"crystal's_gap": 2.42, "in_the_perfect_crystal": "none found", "window": [0.4, 2.31], "at_the_core": "none found", "binding_eV_with_the_Fermi_level_at_the_window's_ends": [0.4, 0.4]}}, "by_place": {"about": "r²SCAN's binding at each unlike place that it relaxed, with the charge 0 there and in the perfect crystal.", "columns": ["x from the core's middle (Å)", "y", "the clean site's volume (% over the crystal's)", "nearest atoms", "binding (eV)"], "rows": [[2.7, 0.2, 0.1, "4 Se at 2.60–2.64 Å", 0.27], [2.6, 0.1, 0.1, "4 Se at 2.58–2.67 Å", 0.26], [-0.7, 0.4, 11.8, "4 Se at 2.52–2.70 Å", 0.17], [-2.1, 3.5, -1.8, "4 Se at 2.53–2.57 Å", 0.03], [9.8, -9.7, 0.2, "4 Se at 2.54–2.55 Å", 0.01, "between the dislocations"]]}, "structures_in_r²SCAN": {"about": "Of the main states. Atoms are given in Å from the guest, with z along the line, and at the core y normal to {111}. The crystal's nearest neighbours are 2.45 Å apart. A Löwdin charge depends on its basis, and suits only a comparison of the two places.", "clean_core": {"period_ang": 4.01, "in_8.01_ang_of_line": {"rings_of_3_4_5_or_7_atoms": {}, "atoms_without_their_four_usual_neighbours": {"Se bonded to 3 Zn": 2, "Zn bonded to 3 Se": 2}}, "shortest_and_longest_bonds_ang": {"Zn–Se": [2.31, 2.59]}, "least_and_greatest_bond_angle_deg": [86, 135]}, "at_the_core": {"ang_from_the_core's_middle": 2.7, "clean_site's_Voronoi_volume_percent_over_the_crystal's": 0.1, "clean_site's_neighbours": {"Se": 4}, "electron's_potential_energy_at_the_clean_site_over_the_far_atoms'_eV": 0.13, "nearest_atoms": "4 Se at 2.60–2.64 Å", "ang_off_its_site": 0.36, "host_atoms_that_moved_over_0.3_bonds": 0, "Lowdin_charge_e": 1.43, "moment_added_to_the_cell_muB": 0.0, "atoms": ["Mg 0.00 0.00 0.00", "Se 1.32 -0.90 2.05", "Se 1.29 -0.96 -2.05", "Se -2.25 -0.79 -1.11", "Se -0.09 2.38 1.14", "Zn -3.50 0.08 0.73", "Zn -1.32 3.26 -0.71", "Se -0.08 2.26 -2.91", "Se -2.14 -0.76 2.94", "Zn 3.55 -0.09 -1.75", "Zn 2.22 3.19 0.87", "Zn 1.33 -3.33 1.75", "Zn -2.19 -3.24 -0.81", "Zn 0.04 -0.07 -4.02", "Zn 0.06 -0.05 4.03", "Zn 3.59 -0.07 2.28", "Zn 1.33 -3.38 -2.29", "Se 3.41 2.34 -1.20", "Se -3.60 2.48 -0.02", "Se -0.99 -4.08 1.26"]}, "in_the_perfect_crystal": {"nearest_atoms": "4 Se at 2.54 Å", "ang_off_its_site": 0.0, "host_atoms_that_moved_over_0.3_bonds": 0, "Lowdin_charge_e": 1.43, "moment_added_to_the_cell_muB": 0.0, "relaxation_volume_from_the_cell's_pressure_ang3": 6.8, "atoms": ["Mg 0.00 0.00 0.00", "Se 1.20 -0.85 2.07", "Se 1.20 -0.85 -2.07", "Se 0.00 2.54 0.00", "Se -2.40 -0.85 0.00", "Zn 0.00 0.00 4.03", "Zn 0.00 0.00 -4.03", "Zn -1.16 3.30 -2.02", "Zn 2.33 3.30 0.00", "Zn -3.50 0.00 -2.02", "Zn -1.16 3.30 2.02", "Zn -3.50 0.00 2.02", "Zn -2.33 -3.30 0.00", "Zn 3.50 0.00 2.02", "Zn 3.50 0.00 -2.02", "Zn 1.17 -3.30 2.02", "Zn 1.17 -3.30 -2.02"]}}, "notes_on_the_results": {"doubts": ["Atoms over two bonds from the defect moved by up to 0.7 Å, so the core has shifted or been rebuilt, and the value holds for one defect in each 16 Å of line."]}, "run_times": ["r²SCAN relaxation of the host alone in the dipole's cell, with a search for lower electronic states, in our DFT code (576 atoms): 44 s on one H100.", "a search of a defect's sites and shapes, with the learned potential PET-MAD, 2 runs (576 atoms): 217 to 272 s each on 16 vCPUs (AMD EPYC, AMD EPYC 9755).", "r²SCAN relaxation of the defect in the dipole's cell, with a search for lower electronic states, in our DFT code, 17 runs (576 atoms): 47 to 120 s each on one H100.", "relaxations with a learned potential, and not DFT, 7 runs (576 atoms): 4 to 14 s each on one shared H100.", "r²SCAN relaxation of the host after the guest has left, in the dipole's cell, with a search for lower electronic states, in our DFT code, 4 runs (576 atoms): 43 to 63 s each on one H100.", "HSE06 single point of the defect in the dipole's cell, with a search for lower electronic states, in our DFT code, 4 runs (576 atoms): 103 to 112 s each on one H100.", "HSE06 single point of the host alone in the dipole's cell, with a search for lower electronic states, in our DFT code (576 atoms): 98 s on one H100.", "r²SCAN relaxation of carriers that the clean core traps, in the dipole's cell, with a search for lower electronic states, in our DFT code, 8 runs (576 atoms): 47 to 140 s each on one H100.", "dielectric-dependent r²SCAN hybrid single point of the defect in the dipole's cell, with a search for lower electronic states, in our DFT code (576 atoms): 153 s on one H100.", "dielectric-dependent r²SCAN hybrid single point of the host alone in the dipole's cell, with a search for lower electronic states, in our DFT code (576 atoms): 144 s on one H100.", "r²SCAN relaxation of the host alone in the perfect supercell, with a search for lower electronic states, in our DFT code (576 atoms): 46 s on one H100.", "r²SCAN relaxation of the defect in the perfect supercell, with a search for lower electronic states, in our DFT code, 4 runs (576 atoms): 46 to 57 s each on one H100.", "HSE06 single point of the defect in the perfect supercell, with a search for lower electronic states, in our DFT code (576 atoms): 111 s on one H100.", "HSE06 single point of the host alone in the perfect supercell, with a search for lower electronic states, in our DFT code (576 atoms): 96 s on one H100.", "dielectric-dependent r²SCAN hybrid single point of the defect in the perfect supercell, with a search for lower electronic states, in our DFT code (576 atoms): 160 s on one H100.", "dielectric-dependent r²SCAN hybrid single point of the host alone in the perfect supercell, with a search for lower electronic states, in our DFT code (576 atoms): 143 s on one H100."]}